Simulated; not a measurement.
{"step": "CHCNCH* → CHNC* + CH*", "face": "Ru(10-11)", "about": "Part of a network of reactions for the thermal atomic layer deposition of Ru on itself. The slab was cut from the crystal at rev-vdW-DF2's lattice (a = 2.711, c = 4.276 Å), and is 6.5 Å thick, with its lowest 50% of atoms held. In rev-vdW-DF2 its surface energy is 10% above that of the lowest face that was tried, (0001). In rev-vdW-DF2's tests of this slab with Cl, CO and an adatom, a finer k-mesh than the energies' moved an energy of adsorption by up to 0.02 eV (1.0%), a wider cell (where the site was the same) by 0.008 eV (0.4%), and more held layers by 0.09 eV (4.8%), where the percentages are of those energies' mean size.", "method": "Plane-wave PAW DFT in our DFT code. rev-vdW-DF2 made the structures and vibrations, from starts that learned potentials proposed, and r²SCAN+rVV10, optB88-vdW and RPBE are single points on those structures. optB88-vdW is close kin to rev-vdW-DF2, so their agreement shows little, and RPBE has no dispersion, so it binds large fragments too weakly. A star marks what is adsorbed. Each fragment is alone in its cell on a clean face, where a film that grows is crowded and rough. Energies are electronic, with no zero-point energy unless they say so. The slab is Ru56, with its lowest 28 atoms held, in a cell of 0.93 nm² by 22.5 Å, with a dipole correction. Its k-mesh is 2×2 shifted for structures and 3×3 for energies, which are extrapolated from a Gaussian smearing of 0.2 eV. Each energy had a search for lower electronic states. rev-vdW-DF2's also tested for a magnet, and the other methods have spin only where it found one. Wavenumbers are with the slab held still, so by the reduced mass the stretch of a bond to one of its atoms is too low, by up to about half where that atom is much the lighter. Reactants and products are each at their lowest found, and apart, from runs that aren't among those timed here. Atoms count as bonded within 1.22 times the sum of their covalent radii plus 0.1 Å, and hollows of different stacking aren't told apart.", "search": "The learned potential PET-MAD began 18 scans and 40 guesses with the bonds half made, and refined the lowest, which it also tried at 24 other places. Another learned potential climbed from 32 copies of the lowest tops. DFT tried 2 of the lowest paths, and a lower one may exist. Moves between sites and conformers are taken to be faster than the step. One calculator jumped between all these structures, which is the likely cause of any warning on its trajectory's energy.", "known_errors": ["Against 15 barriers of small molecules on Ru, Rh, Ir and NiAl, derived from measurements (three are those of functionals that match molecular beams, one of them RPBE), the mean absolute error was 0.41 eV (46% of the mean size) in rev-vdW-DF2, 0.50 (55%) in r²SCAN+rVV10, 0.35 (39%) in optB88-vdW and 0.16 (18%) in RPBE. On average rev-vdW-DF2 put the 7 from the gas 0.56 eV (77%) too low, the 5 splittings on the surface 0.29 eV (31%) too low and the 3 recombinations 0.28 eV (22%) too high. In rev-vdW-DF2, 29 differences between them of over 0.2 eV (0.87 on average) were 58% off, and 86% had the right sign. So rev-vdW-DF2 missed our pass mark (0.2 eV and 25%, with differences under 50% off and 85% right in sign). RPBE met it. Trends between faces are barely tested. No measured case had a halogen, a precursor or a large ligand, or was on Mo or a silicide.", "A random 162 steps were searched again on PET-MAD alone, about three times as hard and from another seed. In rev-vdW-DF2 its top was over 0.1 eV lower (about 14% of a typical barrier) in 24, and that much higher in 11. Only 10 of the lower ones were converged saddles that lead to the products, and those were at most 0.5 eV lower.", "As a test of the program alone, VASP made r²SCAN+rVV10 single points on the same structures for 1099 steps of smaller fragments without spin. Its barriers differed from our DFT code's by a mean 0.004 eV (0.6% of their mean size), and by at most 0.03."], "outcome": "The top is a saddle that was converged on DFT's forces, with a negative curvature along its mode. DFT relaxations from its two sides gave the structures before and after it. Those could stop at 0.05 eV/Å, so either may be a shelf and no true minimum.", "top_above_the_reactants_eV": {"rev-vdW-DF2": 0.69, "r²SCAN+rVV10": 0.7, "optB88-vdW": 0.78, "RPBE": 0.66, "range": "0.12 eV, 17% of their mean size (0.09 eV without RPBE)"}, "reaction_energy_eV": {"rev-vdW-DF2": -0.91, "r²SCAN+rVV10": -1.01, "optB88-vdW": -0.78, "RPBE": -0.79, "range": "0.23 eV, 26% of their mean size (0.23 eV without RPBE)", "signs": "agree"}, "rates": {"about": "By transition-state theory, at kT/h over the highest in free energy of the top and the two sides, with no tunnelling, diffusion or count of equivalent paths. Where two fragments meet, a constant is per site, and is to be multiplied by both coverages. The adsorbate's atoms vibrate harmonically on a rigid slab, with imaginary modes and those under 50 cm⁻¹ raised to that, which understates the entropy of what is loosely bound.", "°C": [200, 300, 400], "forward": {"rev-vdW-DF2_zero_point_change_to_the_top_eV": -0.05, "rev-vdW-DF2_prefactor_over_the_top_at_300_°C_per_s": "8.8e+12", "log10_rate_constant_per_s": {"rev-vdW-DF2": [6.1, 7.4, 8.2], "r²SCAN+rVV10": [6.0, 7.3, 8.2], "optB88-vdW": [5.2, 6.6, 7.6], "RPBE": [6.4, 7.6, 8.5], "range": [1.2, 1.0, 0.9], "range_without_RPBE": [0.9, 0.8, 0.6]}}, "backward": {"rev-vdW-DF2_zero_point_change_to_the_top_eV": 0.01, "rev-vdW-DF2_prefactor_over_the_top_at_300_°C_per_s": "7.4e+12", "log10_rate_constant_per_s": {"rev-vdW-DF2": [-4.3, -1.3, 0.8], "r²SCAN+rVV10": [-5.5, -2.3, 0.0], "optB88-vdW": [-3.9, -0.9, 1.1], "RPBE": [-2.7, 0.0, 2.0], "range": [2.8, 2.3, 2.0], "range_without_RPBE": [1.6, 1.4, 1.1]}}}, "in_rev-vdW-DF2": {"apart": {"CHCNCH*": "C to 2 Ru (×2); N to 1 Ru; C to 3 Ru", "CH*": "C to 4 Ru", "CHNC*": "C to 4 Ru; N to 2 Ru; C to 2 Ru"}, "along_the_path": {"before": {"eV_against_the_top_on_the_structures_mesh": -0.52, "parting_C1–C3_Å": 1.42, "bonded": "C to 2 Ru (×3); N to 1 Ru"}, "top": {"eV_against_the_top_on_the_structures_mesh": 0.0, "parting_C1–C3_Å": 1.84, "bonded": "C to 4 Ru; C to 3 Ru; N to 1 Ru; C to 2 Ru"}, "after": {"eV_against_the_top_on_the_structures_mesh": -0.23, "parting_C1–C3_Å": 2.38, "bonded": "C to 4 Ru; C to 3 Ru; N to 1 Ru; C to 2 Ru"}}, "at_the_top": {"bonds_to_the_slab_Å": {"C1–Ru(s)": [2.17, 2.17, 2.23, 2.27], "C3–Ru(s)": [1.99, 2.05, 2.1], "N4–Ru(s)": [2.26], "C5–Ru(s)": [2.06, 2.25]}, "own_bonds_Å": {"C1–H2": 1.11, "C1–C3": 1.84, "C3–N4": 1.36, "N4–C5": 1.38, "C5–H6": 1.1}, "bader_charge_e": -1.16, "bader_charges_e": {"C1": -0.53, "H2": 0.09, "C3": 0.05, "N4": -0.99, "C5": 0.14, "H6": 0.07}, "work_function_eV": {"clean": 5.2, "with_it": 5.07}, "d_band_centre_of_the_bonded_atoms_when_clean_eV": -1.38, "largest_move_of_a_slab_atom_Å": 0.17, "wavenumbers_cm-1": "314i 173 250 304 345 368 426 467 529 579 724 784 939 1053 1096 1205 2925 2982", "structure_Å": "C1 0.00 0.00 1.00; H2 -0.14 0.04 2.10; C3 1.84 0.11 1.13; N4 2.74 0.41 2.10; C5 3.57 1.46 1.75; H6 4.36 1.64 2.49; Ru(s) 1.27 1.34 -0.32; Ru(s) 1.29 -1.37 -0.19; Ru(s) -1.37 1.37 0.02; Ru(s) -1.36 -1.39 0.04; Ru(s) 3.64 -0.06 0.08; Ru(s) 3.50 2.72 0.13"}}, "run_times": ["a search for a fragment's poses with the learned potential PET-MAD (62 atoms): 493 s on 16 vCPUs (Intel Xeon).", "a search for a step's saddles with the learned potential PET-MAD (62 atoms): 616 s on 16 vCPUs (AMD EPYC).", "rev-vdW-DF2 search for a saddle and its ends in our DFT code, with the learned potential PET-MAD choosing the steps (62 atoms): 594 s on 16 vCPUs (AMD EPYC).", "rev-vdW-DF2 relaxation of a slab in our DFT code (56 atoms): 27 s on 16 vCPUs (AMD EPYC).", "rev-vdW-DF2 single point on a slab in our DFT code, with a search for lower electronic states, 3 runs (56 to 62 atoms): 19 to 222 s each on 16 vCPUs (AMD EPYC).", "r²SCAN+rVV10 single point on a slab in our DFT code, with a search for lower electronic states, 2 runs (56 to 62 atoms): 110 to 134 s each on 16 vCPUs (AMD EPYC).", "optB88-vdW single point on a slab in our DFT code, with a search for lower electronic states, 2 runs (56 to 62 atoms): 45 to 104 s each on 16 vCPUs (AMD EPYC, Intel Xeon).", "RPBE single point on a slab in our DFT code, with a search for lower electronic states, 2 runs (56 to 62 atoms): 33 to 65 s each on 16 vCPUs (AMD EPYC, Intel Xeon).", "searches for saddles and their ends with a learned potential, and not DFT (62 atoms): 20 s on one shared H100.", "rev-vdW-DF2 force constants of an adsorbate by finite differences in our DFT code (62 atoms): 1,204 s on 16 vCPUs (Intel Xeon)."]}